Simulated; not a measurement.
{"material": "amorphous Si₃₃S₆₇", "nominal_atomic_percent": {"S": 67.0, "Si": 33.0}, "how_its_cells_were_made": "A learned potential (a NEP) cooled 6 melts of about 100 atoms (starting temperature 1200 K) at 0.7 K/ps, under 0.3 GPa, and another, PET-MAD, annealed them. VASP, in r²SCAN+rVV10 without spin, then relaxed each glass's atoms and volume at 0 K. The melts were cooled under a load, which was chosen to bring six trial glasses near their measured densities. So fast a quench leaves more disorder than a real glass has, and the composition may really crystallise or unmix.", "cell": "Number 6 of 6. One cell's values scatter about the glass's.", "atoms_in_the_cell": {"S": 67, "Si": 33}, "structure": {"method": "A learned potential's quench, last relaxed in r²SCAN+rVV10 by our DFT code.", "cubic_cell_side_angstrom": 14.262, "positions_angstrom": {"S": [[11.91, 11.77, 0.73], [2.26, 4.94, 2.34], [8.3, 4.17, 9.57], [11.14, 3.65, 6.82], [0.53, 13.48, 2.42], [13.17, 7.34, 5.55], [10.16, 6.16, 4.49], [4.76, 7.6, 2.56], [10.87, 11.21, 4.66], [6.72, 2.92, 9.34], [11.33, 14.16, 2.74], [4.31, 14.19, 2.61], [10.28, 3.08, 3.43], [13.28, 1.93, 4.65], [0.4, 8.46, 11.13], [8.84, 9.02, 12.96], [1.65, 2.61, 12.7], [13.52, 8.24, 14.23], [1.92, 8.05, 4.25], [1.86, 7.22, 7.65], [13.11, 5.8, 2.37], [7.9, 3.79, 6.06], [10.65, 8.49, 1.81], [13.51, 5.19, 12.2], [4.4, 9.21, 6.64], [3.51, 1.15, 9.85], [13.7, 12.66, 5.73], [11.16, 8.51, 10.22], [4.81, 2.52, 5.01], [6.01, 13.76, 5.72], [12.68, 0.35, 12.95], [7.36, 1.63, 3.2], [10.15, 0.32, 5.75], [11.77, 11.88, 11.47], [6.52, 4.88, 3.0], [10.78, 6.06, 13.9], [2.46, 11.85, 5.0], [4.12, 5.86, 5.32], [0.45, 4.26, 6.5], [3.71, 8.11, 10.47], [2.05, 0.78, 6.55], [4.07, 11.52, 11.95], [7.76, 1.14, 8.98], [9.2, 0.03, 12.24], [6.6, 9.55, 10.27], [3.37, 11.2, 1.2], [14.2, 10.35, 2.88], [9.11, 3.33, 11.3], [7.74, 11.24, 6.47], [0.3, 1.44, 9.59], [10.62, 11.63, 8.23], [6.37, 12.23, 0.43], [13.46, 9.58, 8.18], [1.66, 12.53, 8.55], [6.54, 6.4, 11.76], [5.99, 6.47, 8.32], [10.19, 8.72, 6.86], [11.12, 0.73, 9.7], [0.54, 11.82, 13.64], [7.57, 6.84, 0.72], [2.15, 4.47, 10.11], [8.31, 12.72, 3.15], [13.22, 6.08, 8.87], [5.61, 10.91, 3.7], [5.15, 8.93, 13.51], [7.23, 7.59, 5.2], [2.11, 6.26, 13.22]], "Si": [[11.27, 1.38, 4.25], [0.57, 12.06, 4.02], [4.8, 11.1, 13.92], [11.33, 9.63, 8.42], [1.93, 2.4, 10.58], [7.0, 12.17, 4.72], [12.07, 7.07, 1.03], [10.13, 13.16, 4.17], [6.7, 3.29, 4.36], [12.86, 3.84, 5.52], [5.01, 12.23, 2.16], [3.04, 6.47, 3.29], [5.62, 0.79, 4.09], [13.95, 11.83, 1.36], [1.42, 13.0, 6.47], [11.21, 13.95, 11.56], [5.8, 6.58, 4.09], [9.49, 7.64, 0.24], [1.9, 0.4, 8.64], [13.19, 8.06, 9.66], [9.82, 4.18, 5.21], [4.82, 9.62, 11.4], [12.28, 5.8, 4.35], [0.17, 7.03, 12.73], [5.77, 7.53, 10.07], [9.81, 10.76, 6.44], [3.1, 7.72, 5.98], [1.34, 4.64, 12.09], [7.1, 7.85, 13.2], [0.03, 6.28, 7.03], [6.46, 8.41, 7.14], [9.24, 1.33, 10.54], [12.82, 12.49, 13.21]]}}, "density": {"method": "The volume that VASP's r²SCAN+rVV10 gave after the learned potential's quench.", "known_error": "It was about 4% under the measured density in 32 chalcogenide glasses and films.", "g_per_cm3": 1.76}, "thermal_conductivity": {"method": "Calculated by the harmonic theory of Allen and Feldman, in r²SCAN+rVV10 without spin, by our plane-wave PAW DFT code. That relaxed the cell's atoms again at its volume, to 0.003 eV/Å, and found its force constants by perturbation theory, at 300 eV and Γ. They were interpolated to 4×4×4 wavevectors, with the long-ranged forces of the Born charges. A mode's diffusivity sums its couplings to the others by the heat flux, and we gave that sum's delta function a Gaussian's standard deviation of 0.82 meV, which is four spacings of the lower half of the modes. The modes have Bose–Einstein statistics, and the structure is frozen at every temperature. Anharmonicity, the long free paths of sound waves, any electrons' heat and a film's interfaces are left out.", "known_error": "It usually reads low, and it failed its check on changes. For about 35 chalcogenide glasses and films at room temperature, it gave a median of about 0.75 of the measured value, and 0.6 to 1.15 for eight in ten. Most bulk selenides read about 0.7, as did Ge₂Sb₂Te₅, the best-measured film, while one laboratory's films and two Te-rich glasses mostly read high. It followed the changes among bulk Ge–Ga–Se glasses, but among like tellurides it did worse than assuming none. Other temperatures are unchecked, and many such glasses soften or crystallise below 600 K.", "cautions": ["Some of these results are doubtful; see the notes after them."], "at_300_k_w_per_m_k": 0.234, "along_x_y_and_z_at_300_k_w_per_m_k": [0.197, 0.244, 0.26], "by_temperature_w_per_m_k": {"100 K": 0.159, "150 K": 0.189, "200 K": 0.209, "250 K": 0.224, "300 K": 0.234, "400 K": 0.246, "500 K": 0.252, "600 K": 0.256}, "notes_on_the_results": {"cautions": ["In this cell, some interpolated modes away from Γ are imaginary, and are left out.", "In this cell, halving or doubling the Gaussian changes the value at 300 K by 13%."]}}, "dielectric_response": {"method": "Perturbation theory in r²SCAN+rVV10 by our DFT code, on one shifted k-point, with the ions' part from the harmonic modes at Γ. One soft mode can dominate that part in a cell.", "known_error": "These weren't checked against measurements, and defect levels in a quenched cell's gap can inflate them. In 99 chalcogenide cells the electronic constant was a median 6% above that of a method in VASP, and the static one 9%.", "electronic_dielectric_constant": 3.52, "static_dielectric_constant": 4.63, "mean_born_charges_e": {"S": -1.12, "Si": 2.27}}, "run_times": ["r²SCAN+rVV10 relaxation, perturbation theory with a field and Allen–Feldman sums in our DFT code (100 atoms): 448 s on 16 vCPUs (AMD EPYC)."]}